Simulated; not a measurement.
{"formula": "Mg3ZnSe4", "space_group": "P-43m", "property": "point defect", "of": {"defect": "Fe on Mg's site"}, "method": {"name": "r²SCAN+rVV10 supercell at one k-point, searched from several starting structures in PBEsol, corrected for its size, and set against HSE06's band edges", "program": "VASP 6.6.1, with our DFT code for the band edges and the permittivity, and pydefect 0.10.1 for the correction", "known_error": "Twenty-nine levels of Ti to Cu, nearly all in tetrahedral semiconductors, were 0.2 eV from measured ones on average, but both in gaps of over 3.5 eV were 0.8 too high; formation energies were 0.5 eV off for Schottky and Frenkel pairs, nearly all in halides, and a like calculation of neutral oxygen vacancies was 0.8 eV off."}, "notes": ["Charges from +4 to −2 were calculated, in a supercell of 48 atoms whose images lie 10.1 Å apart. There, at one mean-value k-point, away from Γ, VASP relaxed 33 defect structures with PBEsol, and then, with r²SCAN+rVV10, the best at each charge that the defect held. A relaxation stops, often at its first step in the second functional, once it is predicted to gain under 4 meV more in the first or 8 meV in the second, and that gain is counted. One that runs out of steps may have up to 50 meV left. The size correction (after Kumagai and Oba) uses a static permittivity of 7.3.", "Where Fe has a partly filled d or f shell, its levels are less sure, since r²SCAN misplaces such a shell.", "The remaining notes are on the crystal's structure and ground state.", "The gap in r²SCAN+rVV10 is typically 20 to 30% too narrow, by our tests."], "caution": "Some of these results are doubtful; see the notes after them.", "values": {"host_band_gap_eV": 3.25, "stable_charges": [1, 0, -1], "transition_levels": [{"charges": "+1/0", "above_valence_band_eV": 1.24, "below_conduction_band_eV": 2.01}, {"charges": "0/-1", "above_valence_band_eV": 3.2, "below_conduction_band_eV": 0.05}], "formation_energy_with_fermi_level_at_valence_band_top_eV": {"+2": -0.2, "+1": -0.88, "0": 0.35, "-1": 3.56}, "formation_energy_with_fermi_level_in_mid_gap_eV": 0.35, "growth_for_these_energies": {"favours_the_defect": "most", "chemical_potentials_from_elements_at_0_K_eV": {"Fe": 0.0, "Mg": -2.18}, "in_equilibrium_with": ["the phases into which the crystal would decompose, in its place", "solid MgSe from the Materials Project", "solid FeSe from the Materials Project"]}, "unpaired_electrons": {"+1": 5, "0": 4, "-1": 3}, "capture_of_a_carrier": {"charge_before": 1, "captures": "electron", "zero_phonon_line_eV": 2.01, "relaxation_energy_eV": 0.3, "mean_phonon_energy_meV": 30, "huang_rhys_factor": 10.0, "classical_barrier_to_nonradiative_capture_eV": 2.45, "emission_peak_if_radiative_eV": 1.71, "emission_width_at_300_K_eV": 0.31}}, "structure": {"cell": {"a": 5.857}, "sites": [["Mg", "3c", 0, 0.5, 0.5], ["Zn", "1a", 0, 0, 0], ["Se", "4e", 0.2434, 0.2434, 0.2434]], "relaxed_in": "r²SCAN+rVV10", "starting_structure": "a calculated one from the Alexandria database"}, "ground_state": {"method": "r²SCAN+rVV10", "program": "our DFT code", "energy_above_hull_meV_per_atom": 31, "magnetic_order": "none"}, "notes_on_the_results": {"notes": ["Aligned by the mean electrostatic potential, HSE06's valence-band top lies 0.34 eV below r²SCAN+rVV10's, and its conduction-band bottom 0.13 eV above r²SCAN+rVV10's, whose gap is 2.78 eV with the supercell's settings. Unless it is said below, a deep level stays put while those edges move, so its depth changes by that edge's shift.", "At a charge of 0, with four unpaired electrons and 95% of the atoms' spin on one Fe, it has 4 Se at 2.48 Å, where Mg had 4 Se at 2.56 Å. At a charge of −1, with three unpaired electrons and 99% of the atoms' spin on one Fe, it has 4 Se at 2.47 Å, where Mg had 4 Se at 2.56 Å. At a charge of +1, with five unpaired electrons and 85% of the atoms' spin on one Fe, it has 4 Se at 2.43 Å, where Mg had 4 Se at 2.56 Å.", "These energies put the crystal 31 meV per atom above its competing phases of other formulas, so it is taken as level with them, which narrows the chemical potentials' range or fixes them.", "At a charge of +1 the defect can capture an electron from the conduction-band bottom, which frees 2.01 eV. The atoms then move, by 1.6 amu^½ Å in mass-weighted distance, and give 0.30 eV to phonons, so the emission peaks at 1.71 eV. Of that relaxation, 0.13 eV is the correction for the cell's size, mostly for the ions' polarisation beyond it. The motion and its forces are only those within the cell. By the forces that set off that motion, the phonons' mean energy is 30 meV, and so the Huang–Rhys factor is 10.0. That makes the band 0.22 eV wide at half its height in the cold, and 0.31 eV at 300 K. The two states' parabolas cross 2.4 eV up, which is the classical barrier to capture without light. Any error in HSE06's gap passes into these energies. Stiff modes rule the phonons' mean energy, so the Huang–Rhys factor is a lower bound. This isn't the light of a transition within Fe's own d or f shells, which wasn't calculated. In our tests in GaN, this method's emission peaks were 0.15 to 0.9 eV too low.", "With the Fermi level less than 0.88 eV above the valence-band top its energy is below zero, so it would form until it had pushed the Fermi level back.", "At a charge of +2, where it isn't stable, the last carriers may be the band's own, which only so small a cell holds near the defect. The level (0/−1) lies inside r²SCAN's own conduction band, and would leave the gap if it moved with that edge to HSE06's. The level (0/−1) lies so near the conduction-band bottom that the charge −1 may not be stable. An electron that might trap itself beside it wasn't sought. Only the nearest neighbours are listed, so longer bonds may be left out. HSE06 often makes so wide a gap too narrow, by a few tenths of an eV or, in the widest, by over 2 eV, so levels may lie further from one edge or both than is given, and one just inside the true gap may be missed. The edges' error also passes into the formation energies of charged states, and of those with a shallow or localised carrier."]}, "run_times": {"this_property": ["Our DFT code, r²SCAN single point, 2 runs (8 atoms): 7 s (54 k-points) and 27 s (256 k-points) on 4 vCPUs.", "Our DFT code, r²SCAN single point with band energies, 3 runs (8 atoms): from 4 s (54 k-points, bands at 2 k-points) to 9 s (54 k-points, bands at 19 k-points) on 4 vCPUs, summing to 21 s.", "Our DFT code, HSE06 single point (8 atoms, 54 k-points): 9 s on 16 vCPUs (AMD EPYC).", "Our DFT code, r²SCAN DFPT Γ-point phonons, permittivity and Born charges with their ground state (8 atoms, 5×5×5 k-mesh, further k-points of its own for the field's response): 71 s on 4 vCPUs (Intel Xeon 6975P-C).", "pydefect, finite-size charge corrections, 37 runs: 1 to 3 s each on 4 vCPUs (AMD EPYC), summing to 82 s.", "Its runs, timed or not, include those on the perfect crystal, and any on an element, but not those behind its hull of competing phases."]}}